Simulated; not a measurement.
{"material": "ZrTe₃ on CdSe(000-1)", "family": "metallic compounds on III–V and II–VI semiconductors", "design": {"semiconductor": "CdSe", "face": "(000-1)", "contact": "ZrTe3"}, "name": "ZrTe₃ on CdSe(000-1)", "semiconductor": "CdSe", "semiconductor_face": "(000-1)", "contact": "ZrTe3", "contact_structure": "relaxed from COD 1559502", "contact_space_group": "P2_1/m", "spin": "none, so any magnetic order is left out", "terminating_element": null, "segregated_element": null, "method": "Periodic cells of alternating semiconductor and contact, each with two interfaces and its own orientation of the contact, which takes the strain. The learned potential PET-MAD chose each cell's endings and arrangement. Our DFT code then relaxed all but the semiconductor's middle in r²SCAN (PAW, 480 eV). A barrier joins r²SCAN's Fermi level to the bulk's HSE06 band edges through the electrostatic potential in that middle, with spin–orbit coupling in the valence edge. It is the named face's, and the interface energy is the mean of that face's and the opposite one's. The interface energy is against the bulk semiconductor and the strained contact, whose strain energy is the learned potential's, at the chemical potentials given, which are in the middle of any range that is left free, and against the pure element for any added atoms. That with no reservoir has each cell at the potentials that favour it least, of those that the two crystals allow. A relaxation has settled once its forces are under 0.12 eV/Å and the next step promises under 0.03 eV, or once they are under 0.35 eV/Å and two steps have gained under 0.03 eV.", "check_against_measurements": {"summary": "This method failed its comparison with measurements on such contacts. Against 47 published barriers of cleanly laid contacts on III–V crystals, nearly all pure metals and two on an antimony-covered face, it was 0.30 eV off (root mean square), and 0.19 eV too low on average. The difference between two contacts on one crystal was 0.22 eV off, which is worse than the 0.17 eV of predicting none, though the difference between two semiconductors under one metal did beat that. These compounds, the ordered alloys and interface energies are unchecked. So these values are this method's, and aren't known to be a real contact's.", "properties": {}}, "notes": ["on this polar face the barrier is rough, as the potential's slope in the semiconductor's middle is followed in a straight line to the face", "every interface is clean and at 0 K; the search lets the outer 3 to 4 Å of each crystal mix, which for a reactive metal can take up most or all of the contact, as that may be only 11 Å thick", "the search is short and can miss the lowest arrangement, and the barriers have no image lowering or band bending", "the k-mesh is shifted to leave out the zone's centre, so states at a band's very edge aren't sampled; a negative barrier means that the Fermi level lies in the band, and its size is rough", "VASP supplied the band edges' small steps from the k-mesh to the true extrema, and the spin–orbit shift", "the search could add or remove outer atoms, so the element that meets the contact needn't be the one that usually ends this face", "the comparison with measurements above has no II–VI crystal; in a separate one, electron barriers on ZnS, ZnTe and CdTe were nearly 0.4 eV too low"], "caution": "Some of these results are doubtful; see the notes after them.", "electron_barrier_eV": 0.41, "hole_barrier_eV": 1.01, "hse06_band_gap_eV": 1.41, "interface_energy_J_per_m2": 0.23, "interface_energy_with_no_reservoir_J_per_m2": 0.67, "values_are": "means over the cells", "cells_without_a_result": 0, "barrier_standard_error_eV": 0.48, "barrier_standard_error_is": "from these cells' scatter", "chemical_potentials_against_the_elements_eV": {"Cd": -0.76, "Se": -0.76, "Zr": -1.65, "Te": -0.55}, "cells": [{"contact_face": "(101)", "contact_strains_percent": [2.4, -5.8], "area_angstrom2": 98.1, "formula": "Cd43Se44Te39Zr16", "electron_barrier_eV": -0.07, "hole_barrier_eV": 1.48, "interface_energy_J_per_m2": 0.21, "rough_electron_barrier_at_the_opposite_face_eV": 0.0, "depth_of_the_deepest_atom_whose_bonding_differs_from_the_bulks_angstrom": 4.0, "k_mesh": [4, 2, 1], "largest_force_eV_per_angstrom": 0.039, "relaxation_settled": true, "thickest_mixed_layer_angstrom": 2.8, "contact_atoms": 55, "contact_atoms_over_3.6_angstrom_from_the_semiconductors": 35, "structure_from_the_learned_potential": {"lattice_angstrom": [[6.519, 3.764, 0.0], [-6.519, 11.292, 0.0], [-2.582, -0.719, 43.12]], "species": ["Te", "Te", "Te", "Te", "Te", "Te", "Cd", "Zr", "Zr", "Te", "Zr", "Zr", "Te", "Te", "Se", "Se", "Te", "Se", "Cd", "Cd", "Cd", "Cd", "Cd", "Cd", "Se", "Se", "Se", "Se", "Se", "Se", "Cd", "Cd", "Cd", "Cd", "Cd", "Cd", "Se", "Se", "Se", "Se", "Se", "Se", "Cd", "Cd", "Cd", "Cd", "Cd", "Cd", "Se", "Se", "Se", "Se", "Se", "Se", "Cd", "Cd", "Cd", "Cd", "Cd", "Cd", "Se", "Se", "Se", "Se", "Se", "Se", "Cd", "Cd", "Cd", "Cd", "Cd", "Cd", "Se", "Se", "Se", "Se", "Se", "Se", "Cd", "Cd", "Cd", "Cd", "Cd", "Cd", "Se", "Se", "Se", "Se", "Se", "Se", "Cd", "Cd", "Cd", "Cd", "Cd", "Cd", "Se", "Se", "Se", "Se", "Se", "Te", "Zr", "Te", "Te", "Zr", "Zr", "Zr", "Te", "Te", "Te", "Te", "Te", "Te", "Te", "Te", "Te", "Te", "Zr", "Zr", "Zr", "Zr", "Te", "Te", "Te", "Te", "Te", "Te", "Te", "Te", "Te", "Te", "Te", "Te", "Zr", "Zr", "Zr", "Zr", "Te", "Te", "Te", "Te"], "cartesian_positions_angstrom": [[0.767, 8.824, -16.015], [-2.218, 6.485, -15.897], [0.325, 13.269, -15.244], [-2.772, 11.306, -15.191], [3.689, 3.694, -14.964], [0.382, 1.902, -14.902], [-3.564, 8.542, -14.715], [1.223, 4.374, -13.565], [4.335, 6.125, -13.534], [1.615, 7.291, -13.703], [-4.806, 11.121, -13.107], [-1.536, 12.96, -13.071], [-1.276, 4.67, -12.158], [1.266, 12.099, -12.175], [2.43, 2.264, -12.078], [5.777, 4.064, -11.982], [-2.168, 10.442, -11.88], [2.558, 5.591, -11.554], [-2.122, 3.818, -9.482], [-4.484, 7.667, -9.459], [2.328, 3.683, -9.495], [6.421, 3.856, -9.332], [-2.217, 11.266, -9.205], [0.078, 7.461, -8.777], [-0.095, 12.645, -8.409], [2.116, 1.244, -8.426], [2.237, 8.901, -8.534], [-2.215, 8.681, -8.413], [4.313, 5.135, -8.41], [0.112, 4.899, -8.426], [0.0, 12.546, -5.757], [2.173, 1.255, -5.757], [2.173, 8.782, -5.757], [-2.173, 8.782, -5.757], [4.346, 5.018, -5.757], [0.0, 5.018, -5.757], [2.173, 11.292, -4.877], [-2.173, 11.292, -4.877], [4.346, 7.528, -4.877], [0.0, 7.528, -4.877], [0.0, 0.0, -4.877], [2.173, 3.764, -4.877], [2.173, 11.292, -2.212], [-2.173, 11.292, -2.212], [4.346, 7.528, -2.212], [0.0, 7.528, -2.212], [0.0, 0.0, -2.212], [2.173, 3.764, -2.212], [0.0, 12.546, -1.332], [2.173, 1.255, -1.332], [2.173, 8.782, -1.332], [-2.173, 8.782, -1.332], [4.346, 5.018, -1.332], [0.0, 5.018, -1.332], [0.0, 12.546, 1.332], [2.173, 1.255, 1.332], [2.173, 8.782, 1.332], [-2.173, 8.782, 1.332], [4.346, 5.018, 1.332], [0.0, 5.018, 1.332], [2.173, 11.292, 2.212], [-2.173, 11.292, 2.212], [4.346, 7.528, 2.212], [0.0, 7.528, 2.212], [0.0, 0.0, 2.212], [2.173, 3.764, 2.212], [2.173, 11.292, 4.877], [-2.173, 11.292, 4.877], [4.346, 7.528, 4.877], [0.0, 7.528, 4.877], [0.0, 0.0, 4.877], [2.173, 3.764, 4.877], [0.0, 12.546, 5.757], [2.173, 1.255, 5.757], [2.173, 8.782, 5.757], [-2.173, 8.782, 5.757], [4.346, 5.018, 5.757], [0.0, 5.018, 5.757], [0.019, 12.51, 8.376], [2.209, 1.303, 8.399], [2.172, 8.729, 8.444], [-2.187, 8.806, 8.401], [4.343, 4.993, 8.408], [-0.032, 5.005, 8.402], [-0.058, 7.517, 9.271], [-4.349, 7.526, 9.27], [-6.465, 11.258, 9.243], [4.359, 7.468, 9.321], [-2.157, 11.331, 9.332], [2.16, 3.78, 9.333], [-6.395, 11.209, 11.824], [2.208, 11.181, 11.898], [-2.057, 11.418, 11.949], [-0.088, 7.482, 11.933], [2.034, 3.936, 11.977], [-2.131, 3.803, 11.992], [2.116, 8.712, 12.657], [-2.348, 8.969, 12.863], [2.185, 1.295, 12.875], [4.471, 4.736, 12.861], [-0.002, 12.562, 13.25], [-0.075, 5.069, 13.337], [5.177, 3.487, 15.128], [-3.2, 6.615, 15.548], [0.148, 8.579, 15.562], [1.972, 1.542, 15.465], [-2.529, 9.3, 15.55], [0.681, 11.307, 15.703], [-0.602, 2.191, 16.208], [2.696, 4.103, 16.22], [-1.988, 12.1, 16.571], [-5.206, 10.252, 16.577], [0.92, 7.114, 18.237], [-2.319, 5.222, 18.246], [-2.349, 9.005, 18.688], [0.922, 10.876, 18.696], [-4.343, 12.472, 19.703], [-1.059, 14.306, 19.58], [-1.61, 11.521, 20.078], [-4.893, 9.632, 20.08], [-1.016, 6.711, 20.413], [2.253, 8.574, 20.399], [1.734, 5.698, 20.488], [-1.52, 3.824, 20.516], [-0.284, 9.218, 21.766], [-3.556, 7.33, 21.766], [-3.612, 11.206, 22.163], [-0.289, 12.976, 22.239], [2.65, 4.129, 23.055], [-0.596, 2.188, 23.073], [-0.634, 6.042, 23.533], [2.637, 7.908, 23.565], [-2.665, 9.574, 24.597], [0.592, 11.454, 24.723], [0.071, 8.582, 24.906], [-3.182, 6.716, 24.901], [0.778, 3.591, 25.196], [4.018, 5.504, 25.219], [3.544, 2.589, 25.26], [0.259, 0.672, 25.315], [1.449, 6.153, 26.549], [-1.778, 4.289, 26.534]]}, "structure_relaxed_in_r2scan": {"lattice_angstrom": [[6.519, 3.764, 0.0], [-6.519, 11.292, 0.0], [-2.562, -0.712, 43.14]], "species": ["Te", "Te", "Te", "Te", "Te", "Te", "Cd", "Zr", "Zr", "Te", "Zr", "Zr", "Te", "Te", "Se", "Se", "Te", "Se", "Cd", "Cd", "Cd", "Cd", "Cd", "Cd", "Se", "Se", "Se", "Se", "Se", "Se", "Cd", "Cd", "Cd", "Cd", "Cd", "Cd", "Se", "Se", "Se", "Se", "Se", "Se", "Cd", "Cd", "Cd", "Cd", "Cd", "Cd", "Se", "Se", "Se", "Se", "Se", "Se", "Cd", "Cd", "Cd", "Cd", "Cd", "Cd", "Se", "Se", "Se", "Se", "Se", "Se", "Cd", "Cd", "Cd", "Cd", "Cd", "Cd", "Se", "Se", "Se", "Se", "Se", "Se", "Cd", "Cd", "Cd", "Cd", "Cd", "Cd", "Se", "Se", "Se", "Se", "Se", "Se", "Cd", "Cd", "Cd", "Cd", "Cd", "Cd", "Se", "Se", "Se", "Se", "Se", "Te", "Zr", "Te", "Te", "Zr", "Zr", "Zr", "Te", "Te", "Te", "Te", "Te", "Te", "Te", "Te", "Te", "Te", "Zr", "Zr", "Zr", "Zr", "Te", "Te", "Te", "Te", "Te", "Te", "Te", "Te", "Te", "Te", "Te", "Te", "Zr", "Zr", "Zr", "Zr", "Te", "Te", "Te", "Te"], "cartesian_positions_angstrom": [[0.745, 8.819, -16.029], [-2.249, 6.491, -15.924], [0.311, 13.251, -15.238], [-2.793, 11.279, -15.182], [3.672, 3.692, -14.974], [0.37, 1.895, -14.907], [-3.575, 8.512, -14.709], [1.2, 4.363, -13.581], [4.326, 6.118, -13.538], [1.594, 7.286, -13.714], [-4.809, 11.118, -13.089], [-1.562, 12.972, -13.054], [-1.301, 4.686, -12.151], [1.293, 12.075, -12.178], [2.409, 2.25, -12.065], [5.771, 4.047, -11.95], [-2.14, 10.447, -11.866], [2.524, 5.58, -11.556], [-2.128, 3.804, -9.505], [-4.467, 7.667, -9.479], [2.34, 3.708, -9.512], [6.429, 3.84, -9.306], [-2.218, 11.274, -9.209], [0.082, 7.454, -8.796], [-0.08, 12.626, -8.389], [2.126, 1.262, -8.413], [2.236, 8.89, -8.526], [-2.202, 8.685, -8.401], [4.326, 5.136, -8.385], [0.104, 4.898, -8.415], [0.0, 12.546, -5.757], [2.173, 1.255, -5.757], [2.173, 8.782, -5.757], [-2.173, 8.782, -5.757], [4.346, 5.018, -5.757], [0.0, 5.018, -5.757], [2.173, 11.292, -4.877], [-2.173, 11.292, -4.877], [4.346, 7.528, -4.877], [0.0, 7.528, -4.877], [0.0, 0.0, -4.877], [2.173, 3.764, -4.877], [2.173, 11.292, -2.212], [-2.173, 11.292, -2.212], [4.346, 7.528, -2.212], [0.0, 7.528, -2.212], [0.0, 0.0, -2.212], [2.173, 3.764, -2.212], [0.0, 12.546, -1.332], [2.173, 1.255, -1.332], [2.173, 8.782, -1.332], [-2.173, 8.782, -1.332], [4.346, 5.018, -1.332], [0.0, 5.018, -1.332], [0.0, 12.546, 1.332], [2.173, 1.255, 1.332], [2.173, 8.782, 1.332], [-2.173, 8.782, 1.332], [4.346, 5.018, 1.332], [0.0, 5.018, 1.332], [2.173, 11.292, 2.212], [-2.173, 11.292, 2.212], [4.346, 7.528, 2.212], [0.0, 7.528, 2.212], [0.0, 0.0, 2.212], [2.173, 3.764, 2.212], [2.173, 11.292, 4.877], [-2.173, 11.292, 4.877], [4.346, 7.528, 4.877], [0.0, 7.528, 4.877], [0.0, 0.0, 4.877], [2.173, 3.764, 4.877], [0.0, 12.546, 5.757], [2.173, 1.255, 5.757], [2.173, 8.782, 5.757], [-2.173, 8.782, 5.757], [4.346, 5.018, 5.757], [0.0, 5.018, 5.757], [0.018, 12.512, 8.388], [2.199, 1.295, 8.41], [2.168, 8.742, 8.463], [-2.204, 8.812, 8.415], [4.353, 4.99, 8.42], [-0.035, 5.014, 8.415], [-0.064, 7.526, 9.259], [-4.355, 7.527, 9.286], [-6.469, 11.258, 9.272], [4.358, 7.47, 9.304], [-2.164, 11.335, 9.333], [2.161, 3.781, 9.318], [-6.372, 11.183, 11.875], [2.164, 11.201, 11.951], [-2.059, 11.438, 11.972], [-0.122, 7.512, 11.936], [2.03, 3.918, 11.971], [-2.148, 3.772, 11.992], [2.112, 8.701, 12.624], [-2.349, 8.978, 12.835], [2.181, 1.322, 12.905], [4.465, 4.76, 12.836], [0.008, 12.556, 13.228], [-0.087, 5.075, 13.302], [5.14, 3.571, 15.132], [-3.207, 6.653, 15.532], [0.141, 8.612, 15.542], [1.946, 1.598, 15.515], [-2.522, 9.323, 15.56], [0.695, 11.299, 15.787], [-0.64, 2.248, 16.206], [2.664, 4.165, 16.22], [-1.989, 12.128, 16.505], [-5.213, 10.274, 16.502], [0.939, 7.092, 18.251], [-2.306, 5.191, 18.254], [-2.333, 8.994, 18.686], [0.942, 10.863, 18.725], [-4.321, 12.442, 19.606], [-1.042, 14.29, 19.541], [-1.598, 11.5, 20.098], [-4.869, 9.616, 20.102], [-0.99, 6.674, 20.427], [2.274, 8.541, 20.428], [1.77, 5.647, 20.479], [-1.489, 3.777, 20.5], [-0.273, 9.195, 21.768], [-3.533, 7.314, 21.77], [-3.611, 11.214, 22.182], [-0.306, 13.011, 22.247], [2.663, 4.109, 23.049], [-0.583, 2.172, 23.064], [-0.62, 6.03, 23.536], [2.644, 7.904, 23.557], [-2.669, 9.586, 24.57], [0.585, 11.474, 24.646], [0.07, 8.599, 24.906], [-3.189, 6.724, 24.906], [0.784, 3.586, 25.189], [4.027, 5.487, 25.214], [3.548, 2.572, 25.304], [0.272, 0.666, 25.319], [1.445, 6.162, 26.55], [-1.781, 4.299, 26.53]]}}, {"contact_face": "(100)", "contact_strains_percent": [3.8, -5.8], "area_angstrom2": 81.8, "formula": "Cd35Se37Te22Zr9", "electron_barrier_eV": 0.89, "hole_barrier_eV": 0.53, "interface_energy_J_per_m2": 0.25, "rough_electron_barrier_at_the_opposite_face_eV": -0.79, "depth_of_the_deepest_atom_whose_bonding_differs_from_the_bulks_angstrom": 4.1, "k_mesh": [4, 4, 1], "largest_force_eV_per_angstrom": 0.119, "relaxation_settled": true, "thickest_mixed_layer_angstrom": 2.1, "contact_atoms": 31, "contact_atoms_over_3.6_angstrom_from_the_semiconductors": 16, "structure_from_the_learned_potential": {"lattice_angstrom": [[6.519, 3.764, 0.0], [-8.692, 7.528, 0.0], [-2.503, 1.157, 37.971]], "species": ["Te", "Te", "Te", "Te", "Se", "Te", "Zr", "Zr", "Zr", "Te", "Te", "Se", "Se", "Cd", "Cd", "Cd", "Cd", "Cd", "Se", "Se", "Se", "Se", "Se", "Cd", "Cd", "Cd", "Cd", "Cd", "Se", "Se", "Se", "Se", "Se", "Cd", "Cd", "Cd", "Cd", "Cd", "Se", "Se", "Se", "Se", "Se", "Cd", "Cd", "Cd", "Cd", "Cd", "Se", "Se", "Se", "Se", "Se", "Cd", "Cd", "Cd", "Cd", "Cd", "Se", "Se", "Se", "Se", "Se", "Cd", "Cd", "Cd", "Cd", "Cd", "Se", "Se", "Se", "Se", "Se", "Cd", "Cd", "Cd", "Cd", "Cd", "Se", "Se", "Se", "Se", "Te", "Zr", "Zr", "Te", "Te", "Te", "Te", "Te", "Te", "Te", "Te", "Zr", "Zr", "Te", "Te", "Te", "Te", "Zr", "Zr", "Te", "Te"], "cartesian_positions_angstrom": [[-2.395, 8.635, -15.798], [-5.651, 6.695, -15.714], [-0.686, 1.733, -14.884], [2.688, 3.661, -14.96], [0.539, 7.051, -14.134], [-2.649, 5.498, -13.98], [3.093, 6.557, -13.962], [0.066, 4.375, -13.8], [4.504, 4.035, -12.755], [-1.726, 10.205, -12.002], [-4.096, 8.696, -12.088], [2.035, 4.81, -11.853], [-1.434, 2.867, -11.903], [0.056, -0.012, -9.377], [-4.35, 7.721, -9.377], [-2.201, 3.66, -9.463], [2.167, 3.873, -9.298], [0.084, 7.542, -8.768], [2.137, 1.345, -8.478], [-4.243, 5.134, -8.566], [-2.145, 8.795, -8.363], [4.405, 4.965, -8.43], [-0.08, 4.983, -8.437], [2.173, 1.255, -5.757], [-4.346, 5.018, -5.757], [-2.173, 8.782, -5.757], [4.346, 5.018, -5.757], [0.0, 5.018, -5.757], [-4.346, 7.528, -4.877], [-2.173, 3.764, -4.877], [0.0, 7.528, -4.877], [0.0, 0.0, -4.877], [2.173, 3.764, -4.877], [-4.346, 7.528, -2.212], [-2.173, 3.764, -2.212], [0.0, 7.528, -2.212], [0.0, 0.0, -2.212], [2.173, 3.764, -2.212], [2.173, 1.255, -1.332], [-4.346, 5.018, -1.332], [-2.173, 8.782, -1.332], [4.346, 5.018, -1.332], [0.0, 5.018, -1.332], [2.173, 1.255, 1.332], [-4.346, 5.018, 1.332], [-2.173, 8.782, 1.332], [4.346, 5.018, 1.332], [0.0, 5.018, 1.332], [-4.346, 7.528, 2.212], [-2.173, 3.764, 2.212], [0.0, 7.528, 2.212], [0.0, 0.0, 2.212], [2.173, 3.764, 2.212], [-4.346, 7.528, 4.877], [-2.173, 3.764, 4.877], [0.0, 7.528, 4.877], [0.0, 0.0, 4.877], [2.173, 3.764, 4.877], [2.173, 1.255, 5.757], [-4.346, 5.018, 5.757], [-2.173, 8.782, 5.757], [4.346, 5.018, 5.757], [0.0, 5.018, 5.757], [2.102, 1.315, 8.416], [-4.308, 4.958, 8.424], [-2.078, 8.864, 8.411], [4.301, 5.011, 8.445], [-0.005, 4.944, 8.44], [-4.324, 7.565, 8.991], [0.016, 7.484, 9.242], [-2.181, 3.742, 9.389], [2.166, 3.75, 9.431], [-0.02, 0.036, 9.365], [-4.351, 7.661, 11.551], [0.064, 7.324, 11.898], [-2.21, 3.814, 12.128], [-0.018, 0.106, 12.066], [2.174, 3.727, 12.18], [-4.522, 5.269, 12.653], [-2.154, 8.726, 12.704], [-0.005, 4.969, 13.018], [-6.375, 8.549, 12.972], [4.332, 5.05, 13.349], [-5.337, 6.749, 14.981], [-2.079, 8.624, 15.353], [-2.598, 5.792, 15.502], [0.653, 7.67, 15.513], [-4.668, 9.329, 16.09], [-7.88, 7.447, 16.141], [3.725, 6.131, 17.026], [0.4, 4.336, 16.941], [-4.866, 5.95, 18.063], [-1.615, 7.821, 18.25], [1.18, 6.782, 18.343], [-2.096, 4.896, 18.362], [-8.042, 7.644, 19.452], [-4.734, 9.509, 19.398], [3.654, 6.225, 19.808], [0.432, 4.319, 19.744], [-5.594, 7.211, 20.994], [-2.313, 9.035, 21.04], [0.464, 8.067, 21.064], [-2.836, 6.129, 21.139]]}, "structure_relaxed_in_r2scan": {"lattice_angstrom": [[6.519, 3.764, 0.0], [-8.692, 7.528, 0.0], [-2.532, 1.191, 37.97]], "species": ["Te", "Te", "Te", "Te", "Se", "Te", "Zr", "Zr", "Zr", "Te", "Te", "Se", "Se", "Cd", "Cd", "Cd", "Cd", "Cd", "Se", "Se", "Se", "Se", "Se", "Cd", "Cd", "Cd", "Cd", "Cd", "Se", "Se", "Se", "Se", "Se", "Cd", "Cd", "Cd", "Cd", "Cd", "Se", "Se", "Se", "Se", "Se", "Cd", "Cd", "Cd", "Cd", "Cd", "Se", "Se", "Se", "Se", "Se", "Cd", "Cd", "Cd", "Cd", "Cd", "Se", "Se", "Se", "Se", "Se", "Cd", "Cd", "Cd", "Cd", "Cd", "Se", "Se", "Se", "Se", "Se", "Cd", "Cd", "Cd", "Cd", "Cd", "Se", "Se", "Se", "Se", "Te", "Zr", "Zr", "Te", "Te", "Te", "Te", "Te", "Te", "Te", "Te", "Zr", "Zr", "Te", "Te", "Te", "Te", "Zr", "Zr", "Te", "Te"], "cartesian_positions_angstrom": [[-2.385, 8.61, -15.804], [-5.62, 6.652, -15.706], [-0.654, 1.73, -14.849], [2.671, 3.622, -14.929], [0.528, 7.08, -14.088], [-2.66, 5.498, -13.934], [3.058, 6.612, -13.97], [0.069, 4.392, -13.804], [4.472, 4.063, -12.791], [-1.76, 10.208, -12.018], [-4.083, 8.691, -12.098], [2.033, 4.856, -11.82], [-1.427, 2.862, -11.889], [0.043, -0.004, -9.399], [-4.346, 7.725, -9.398], [-2.221, 3.662, -9.499], [2.171, 3.859, -9.313], [0.086, 7.532, -8.765], [2.137, 1.333, -8.464], [-4.247, 5.137, -8.548], [-2.142, 8.793, -8.361], [4.401, 4.97, -8.412], [-0.079, 4.978, -8.428], [2.173, 1.255, -5.757], [-4.346, 5.018, -5.757], [-2.173, 8.782, -5.757], [4.346, 5.018, -5.757], [0.0, 5.018, -5.757], [-4.346, 7.528, -4.877], [-2.173, 3.764, -4.877], [0.0, 7.528, -4.877], [0.0, 0.0, -4.877], [2.173, 3.764, -4.877], [-4.346, 7.528, -2.212], [-2.173, 3.764, -2.212], [0.0, 7.528, -2.212], [0.0, 0.0, -2.212], [2.173, 3.764, -2.212], [2.173, 1.255, -1.332], [-4.346, 5.018, -1.332], [-2.173, 8.782, -1.332], [4.346, 5.018, -1.332], [0.0, 5.018, -1.332], [2.173, 1.255, 1.332], [-4.346, 5.018, 1.332], [-2.173, 8.782, 1.332], [4.346, 5.018, 1.332], [0.0, 5.018, 1.332], [-4.346, 7.528, 2.212], [-2.173, 3.764, 2.212], [0.0, 7.528, 2.212], [0.0, 0.0, 2.212], [2.173, 3.764, 2.212], [-4.346, 7.528, 4.877], [-2.173, 3.764, 4.877], [0.0, 7.528, 4.877], [0.0, 0.0, 4.877], [2.173, 3.764, 4.877], [2.173, 1.255, 5.757], [-4.346, 5.018, 5.757], [-2.173, 8.782, 5.757], [4.346, 5.018, 5.757], [0.0, 5.018, 5.757], [2.099, 1.326, 8.43], [-4.307, 4.967, 8.441], [-2.085, 8.865, 8.421], [4.295, 5.008, 8.468], [-0.006, 4.946, 8.458], [-4.33, 7.572, 8.979], [0.01, 7.492, 9.224], [-2.181, 3.742, 9.373], [2.161, 3.754, 9.434], [-0.017, 0.033, 9.349], [-4.361, 7.675, 11.551], [0.068, 7.344, 11.889], [-2.211, 3.824, 12.117], [-0.012, 0.104, 12.056], [2.168, 3.722, 12.2], [-4.495, 5.268, 12.608], [-2.144, 8.736, 12.709], [-0.009, 4.991, 12.987], [-6.38, 8.57, 12.951], [4.338, 5.062, 13.32], [-5.342, 6.757, 14.995], [-2.085, 8.64, 15.36], [-2.626, 5.807, 15.521], [0.661, 7.691, 15.528], [-4.678, 9.32, 16.124], [-7.87, 7.456, 16.196], [3.753, 6.08, 17.044], [0.439, 4.265, 16.974], [-4.845, 5.902, 18.157], [-1.585, 7.778, 18.264], [1.182, 6.766, 18.353], [-2.096, 4.886, 18.378], [-8.058, 7.675, 19.44], [-4.757, 9.538, 19.376], [3.681, 6.18, 19.8], [0.45, 4.26, 19.736], [-5.601, 7.227, 20.981], [-2.335, 9.06, 21.018], [0.45, 8.054, 21.066], [-2.843, 6.147, 21.126]]}}], "notes_on_the_results": {"notes": ["at electron barriers under 0.16 eV the Fermi level is inside r²SCAN's own conduction band, whose electrons may hold the barrier up", "in all of its cells the two crystals have mixed, so the interface isn't abrupt: the barrier there is that of the mixed layer found, and not of the contact's own crystal and face, and the interface energy includes the heat of that reaction, as far as this thin cell and short search let it go", "the search could add or remove atoms at the chemical potentials given, as if from a reservoir, and the interface energy includes what that gained; had the two crystals been their only source, with pure elements left over, the same cells would give 0.67 J/m², or less if those elements reacted in turn", "the calculated gap is 0.2 to 0.4 eV narrower than the measured one"]}, "run_times": ["structure search with the learned potential PET-MAD, 3 runs (103 to 142 atoms): 462 to 751 s each on 16 vCPUs (AMD EPYC, Intel Xeon).", "r²SCAN relaxation in our DFT code, 2 runs (103 to 142 atoms): 113 to 412 s each on 16 vCPUs (AMD EPYC).", "r²SCAN single point in our DFT code (142 atoms): 304 s on 60 vCPUs (AMD EPYC).", "r²SCAN single point in our DFT code (103 atoms): 221 s on 16 vCPUs (AMD EPYC)."]}